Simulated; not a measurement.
{"film": "hydrogenated amorphous silicon carbide (SiC:H) with 42% H", "gas": "H₂O", "method": "Plane-wave PAW DFT in VASP 6.6.1, at Γ, in fixed periodic cells with one neutral molecule or atom of the gas. The learned potential PET-MAD-S 1.6, with D3, proposed the sites and paths, and chose the optimiser's steps. Any structure here was then relaxed on r²SCAN+rVV10's own forces, with a cutoff of 400 eV and VASP's standard PAW datasets for most non-metals. Those settings also gave the vibrations, and leave multiple bonds such as N₂'s about 1% too long. Energies are single points at those structures, with more accurate datasets and a cutoff of 600 eV, in r²SCAN+rVV10, rev-vdW-DF2, PBE0-D3(BJ) and r²SCAN. The last lacks long-range dispersion, and any of them may prefer another site or path than the first's. Spin is assumed to be absent. Energies have no zero-point or thermal term, unless they say so.", "cells": "The film is modelled by 5 periodic cells, with no surface, which were chosen from 12 for a low energy and a wide gap. Each was built from chosen groups, with no dangling bond, by Wooten, Winer and Weaire's bond switching on our own rough springs, at a chosen 1.95 g/cm³, so its chemistry is assumed, and a deposited film has more defects. The learned potential PET-MAD-S 1.6 then relaxed each, with or without a brief anneal, and kept whichever of 70 or more local disturbances lowered it, and r²SCAN+rVV10 relaxed it to zero stress. This case tried 5 of them, with their atoms relaxed again in VASP.", "check_against_measurements": "This case has no verdict of its own. r²SCAN+rVV10's medians, with zero-point energy, were compared with measurements by marks that were set beforehand. Plain, melt-quenched amorphous SiO₂ passes, against silica glass. For He, Ne, H₂, O₂, Ar and N₂ the barriers to diffusion are off by 0.11 eV (14%) on average, and the permeabilities, at 200 to 1,000 °C, by a factor of 5. With Kr too, the permeabilities' activation energies are off by 0.16 eV (19%). Ar's barriers are too high, and O₂'s and N₂'s too low. SiO₂ of ordinary density that was built by bond switching is too open: its permeabilities are about 30 times too high, and their activation energies just miss their mark of 25%. A looser set of four barriers to diffusion, whose real films may differ from these cells, is off by 44%, and misses its mark of 35%. He's in amorphous ZrSiO₄ is within 1%, and water's is too low by under 10% in SiO₂ and by about a quarter in porous SiCOH, but H₂'s in hydrogenated carbon is six times too high. Against membranes that probably have pores or defects, with no mark, the activation energies of He and H₂ in SiC:H are six to eight times too high, and in the most methylated SiCOH, He's is about 20% too high and CO₂'s a third of the measured one. So a deposited film may pass a gas far more easily than these cells do.", "known_errors": "These are of the barrier to permeation in r²SCAN+rVV10, with percentages of the values' mean size. A case's cells scatter by 0.42 eV (37%) on average, as a standard deviation, so a median of five is itself rough. In cells of 22 films, nearly all of light elements, eight k-points or single points in a second code (our DFT code) each moved it by under 0.01 eV (under 1%) on average. Relaxing at the final settings moved it by 0.02 eV (1%), mostly through one cell that fell by a fifth. In the learned potential, eight copies of the cell with one molecule lowered it by 0.04 eV (3%) on average, and by up to 0.12 eV, in the 20 that converged. A harder search from another seed gave the same value, to 0.03 eV, in 24 of 28 cells, a lower one in two, a higher one in one, and no path in one. ", "film_alone": {"atoms_in_a_cell": {"Si": 40, "C": 44, "H": 60}, "density_g_per_cm3": 1.96, "median_gap_at_Γ_eV": {"r²SCAN+rVV10": 3.07, "rev-vdW-DF2": 2.79, "PBE0-D3(BJ)": 4.47, "r²SCAN": 3.1}}, "definitions": "A cell's path is the lowest that was found on which the gas can go on without end, in any one direction, through the periodic film. A window is a narrow place between two voids, and a top is a maximum of the energy along a path. The barrier to permeation is the highest top's energy minus the free gas's, and is negative where the whole path lies below that. The barrier to diffusion is that top's energy minus the cell's lowest site's, for a gas that has come to equilibrium among the sites. The gas has to stay whole, with no new covalent bond, though it may bind to a metal's ion, and H₂O, NH₃, HF and H₂ to any cation. Nothing here includes pinholes, cracks, grain boundaries, pores wider than a cell or transport after a reaction, any of which can carry far more in a real film. The potential searched the windows, dropping any hop in which the gas reacts, and it alone shows that a path joins up. DFT converged those of its tops that could be the highest, and their rivals, and then relaxed to both sides of the highest. A ring is a loop of the film's bonds at that top. The gas is followed in straight lines from the top to the minima on both sides, and may cross the smallest ring well before or after the top, which counts only if that ring is still whole. A larger ring is also named if one was found around the gas at the top. A top's lowest vibration is taken for the one along the path, and is left out. The gas's vibrations are harmonic, with the film held. One whose force constant is negative or under 0.05 eV/Å² is listed as soft, and is raised to that wherever it's used. The film's strain energy is that of its atoms as they stand, with the gas taken away, minus the relaxed film's. Two of the film's atoms count as bonded up to 0.33 Å beyond their covalent radii's sum, but not a metal to a metal, Si or Ge, nor two cations that only share an edge. A bond is listed as broken or made only if their distance also changes by more than 0.5 Å.", "cells_with_a_value": 5, "doubts": ["Some of these results are doubtful; see the notes after them."], "median_barrier_to_permeation_eV": {"r²SCAN+rVV10": 0.95, "rev-vdW-DF2": 1.05, "PBE0-D3(BJ)": 0.96, "r²SCAN": 1.17}, "methods_with_dispersion_agree_on_that": {"on_the_sign": true, "spread_eV": 0.1, "as_a_percent_of_r²SCAN+rVV10's": 11}, "median_barrier_to_diffusion_eV": {"r²SCAN+rVV10": 1.43, "rev-vdW-DF2": 1.52, "PBE0-D3(BJ)": 1.4, "r²SCAN": 1.46}, "r²SCAN+rVV10's_medians_with_the_gas's_zero-point_energy_eV": {"permeation": 1.06, "diffusion": 1.5}, "rough_permeability": {"about": "By transition-state theory at each cell's highest top alone: (kT/h) × (q_top/q_gas) × exp(−E/kT) × L²/(3V) ÷ RT. E is the barrier to permeation with no zero-point energy, L the path's repeat and V the cell's volume. q_top is the partition function of the gas's vibrations there, less the lowest, and q_gas the free ideal gas's in a unit volume, both from the bottoms of their wells. Every method takes r²SCAN+rVV10's vibrations. For a dilute gas, the flux through a film is this times the difference in pressure, divided by the thickness. It leaves out other paths and tops, tunnelling, the film's own motion and any change in the film on heating. It's therefore uncertain by a power of ten at best, and by many where the barrier is high, the film is cold or the cells differ. At 25 °C the median cell's lowest site would be half full at about 1e5 Pa, above which the gas isn't dilute and this may not hold.", "median_log10_of_mol_per_m_s_Pa": {"25 °C": {"r²SCAN+rVV10": -33.1, "rev-vdW-DF2": -34.9, "PBE0-D3(BJ)": -33.3, "r²SCAN": -36.8}, "200 °C": {"r²SCAN+rVV10": -26.7, "rev-vdW-DF2": -27.8, "PBE0-D3(BJ)": -26.8, "r²SCAN": -29.0}, "400 °C": {"r²SCAN+rVV10": -23.4, "rev-vdW-DF2": -24.1, "PBE0-D3(BJ)": -23.5, "r²SCAN": -25.0}}, "r²SCAN+rVV10's_in_each_cell": {"25 °C": [-34.7, -37.4, -22.8, -33.1, -22.8], "200 °C": [-27.7, -29.3, -20.0, -26.7, -19.8], "400 °C": [-24.1, -25.1, -18.5, -23.4, -18.3]}}, "by_cell": {"cell 1": {"search": "The potential tried 71 windows and relaxed 56 hops among 55 sites, in 46,131 force calls. The path repeats after 10.9 Å. DFT was run at 4 of its 9 tops, and at 1 of rival paths.", "highest_top": {"energy_above_the_free_gas_eV": {"r²SCAN+rVV10": 1.05, "rev-vdW-DF2": 1.17, "PBE0-D3(BJ)": 1.01, "r²SCAN": 1.26}, "r²SCAN+rVV10": {"it_is": "a converged saddle", "zero-point_energy_above_the_free_gas's_eV": 0.1, "gas's_wavenumbers_per_cm": [240, 350, 410, 470, 710, 1590, 3440, 3790], "gas's_bonds_Å": [0.967, 0.979], "nearest_contacts_Å": "H···H 1.46, O···H 1.72, H···H 1.92, H···Si 2.19, H···H 2.32, H···C 2.35", "gas's_Bader_charge": -0.03, "from_its_centre_to_the_untouched_film's_nearest_atom_Å": 1.56, "film's_largest_move_Å": "H 0.24", "film's_strain_energy_eV": 0.4, "film's_bonds_changed": "none", "gas's_atoms_from_its_centre_Å": "O -0.03 -0.01 -0.06; H -0.33 0.64 0.60; H 0.74 -0.45 0.34", "film's_atoms_within_4_Å_of_that_centre": "H 0.28 0.21 -1.74; H 0.84 1.78 -0.42; H -0.67 1.50 1.73; Si -1.47 -1.84 0.89; C -0.40 -1.20 2.26; H -2.61 0.33 0.31; C -0.09 -0.20 -2.68; Si -0.18 0.55 2.79; C 1.83 2.24 -0.40; C -0.84 -2.78 -0.60; H 2.32 1.79 0.48; C -2.90 -0.71 0.47; H -2.09 1.41 -1.69; H 2.56 0.05 -1.67; Si -0.88 -1.86 -2.35; H -0.48 2.47 -1.89; Si -1.80 0.52 -2.83; H 2.22 0.79 2.50; Si 2.62 1.50 -2.00; C 1.54 1.00 3.33; C -2.64 -1.13 -2.54; H 1.82 -2.93 -1.68; Si 0.87 -2.35 2.96; H -3.60 -0.73 1.31; H 0.15 3.15 2.42"}}, "barrier_to_diffusion_eV": {"r²SCAN+rVV10": 1.57, "rev-vdW-DF2": 1.61, "PBE0-D3(BJ)": 1.45, "r²SCAN": 1.55}, "the_step_across_that_top_in_r²SCAN+rVV10": {"gas's_move_Å": 8.3, "film's_largest_move_Å": 0.1, "smallest_ring_found_that_the_gas_passes_through": "Si₉C₉", "top_above_the_minima_on_its_two_sides,_at_the_relaxations'_settings_eV": [1.39, 1.57]}}, "cell 2": {"search": "The potential tried 71 windows and relaxed 32 hops among 69 sites, in 33,065 force calls. The path repeats after 10.9 Å. DFT was run at 2 of its 6 tops, and at 1 of rival paths.", "highest_top": {"energy_above_the_free_gas_eV": {"r²SCAN+rVV10": 1.22, "rev-vdW-DF2": 1.36, "PBE0-D3(BJ)": 1.19, "r²SCAN": 1.43}, "r²SCAN+rVV10": {"it_is": "a converged saddle", "zero-point_energy_above_the_free_gas's_eV": 0.09, "gas's_wavenumbers_per_cm": [240, 330, 340, 360, 590, 1570, 3510, 3790], "gas's_bonds_Å": [0.967, 0.975], "nearest_contacts_Å": "H···H 1.37, H···H 1.91, H···H 1.91, O···H 2.28, H···Si 2.33, O···C 2.49", "gas's_Bader_charge": -0.05, "from_its_centre_to_the_untouched_film's_nearest_atom_Å": 1.56, "film's_largest_move_Å": "H 0.65", "film's_strain_energy_eV": 0.78, "film's_bonds_changed": "none", "gas's_atoms_from_its_centre_Å": "O -0.05 -0.05 0.00; H 0.25 0.42 -0.79; H 0.46 0.34 0.74", "film's_atoms_within_4_Å_of_that_centre": "H 1.99 -0.36 -0.64; H 0.65 0.92 1.96; H 0.26 -1.04 -2.03; H -1.52 -0.83 -1.56; C -2.25 -0.94 -0.75; Si -2.67 0.75 0.04; Si -1.66 -2.19 0.53; H -0.10 -1.50 2.40; Si -0.48 1.84 2.25; C -1.63 2.34 0.82; Si 2.94 0.47 0.10; H -1.28 2.13 -1.86; C -1.14 -1.80 2.29; H 0.34 -3.08 -0.56; C 0.82 -1.02 -2.96; H 1.93 2.37 1.42; H 2.46 -1.22 1.96; H 1.86 -0.83 -2.70; H 2.40 0.44 2.38; C 2.59 2.26 0.56; C -0.68 -3.47 -0.44; C 3.03 -0.30 1.86; Si -1.46 3.22 -0.84; Si -2.25 -0.36 2.83; H 2.22 2.87 -0.26; C -3.45 0.29 1.60; H 0.21 1.67 -3.44; H 0.76 3.87 -0.25"}}, "barrier_to_diffusion_eV": {"r²SCAN+rVV10": 1.51, "rev-vdW-DF2": 1.52, "PBE0-D3(BJ)": 1.4, "r²SCAN": 1.51}, "the_step_across_that_top_in_r²SCAN+rVV10": {"gas's_move_Å": 3.6, "film's_largest_move_Å": 0.7, "smallest_ring_found_that_the_gas_passes_through": "Si₁₂C₁₂", "top_above_the_minima_on_its_two_sides,_at_the_relaxations'_settings_eV": [0.92, 0.85]}}, "cell 3": {"search": "The potential tried 71 windows and relaxed 70 hops among 47 sites, in 45,214 force calls. The path repeats after 11.3 Å. DFT was run at 2 of its 6 tops, and at 2 of rival paths.", "highest_top": {"energy_above_the_free_gas_eV": {"r²SCAN+rVV10": 0.39, "rev-vdW-DF2": 0.52, "PBE0-D3(BJ)": 0.37, "r²SCAN": 0.57}, "r²SCAN+rVV10": {"zero-point_energy_above_the_free_gas's_eV": 0.07, "gas's_wavenumbers_per_cm": [180, 210, 270, 430, 500, 1550, 3540, 3760], "gas's_bonds_Å": [0.968, 0.976], "nearest_contacts_Å": "H···H 1.45, H···H 1.69, O···H 1.94, O···H 2.07, O···H 2.17, H···H 2.24", "gas's_Bader_charge": -0.04, "from_its_centre_to_the_untouched_film's_nearest_atom_Å": 1.4, "film's_largest_move_Å": "H 1.14", "film's_strain_energy_eV": 0.29, "film's_bonds_changed": "none", "gas's_atoms_from_its_centre_Å": "O -0.03 0.04 -0.04; H 0.55 -0.73 -0.20; H -0.15 0.09 0.91", "film's_atoms_within_4_Å_of_that_centre": "H -1.41 -1.30 0.20; H 1.15 1.75 0.01; H -1.54 0.59 -1.50; H -1.05 1.31 1.67; H 1.17 -2.04 -0.36; H 1.42 1.34 1.91; H 2.62 0.84 -0.31; C 2.13 1.82 -0.43; C -1.79 -2.29 0.43; C -1.66 0.49 -2.58; H 1.98 1.96 -1.51; H -0.38 3.13 -0.53; H -1.29 -2.65 1.34; Si -0.57 2.70 1.91; H -0.95 1.19 -3.06; H 0.18 -1.50 -3.11; H -3.38 -0.18 -0.79; C 1.21 2.24 2.50; Si -1.28 -1.20 -3.29; H -2.86 -0.48 2.35; C -0.91 3.65 0.28; H -3.17 1.56 1.50; Si 1.66 -3.43 -0.57; H -3.21 2.18 -0.60; Si -1.55 -3.49 -0.95; H 3.48 0.22 1.90"}}, "barrier_to_diffusion_eV": {"r²SCAN+rVV10": 0.83, "rev-vdW-DF2": 0.91, "PBE0-D3(BJ)": 0.75, "r²SCAN": 0.82}, "the_step_across_that_top_in_r²SCAN+rVV10": {"gas's_move_Å": 3.4, "film's_largest_move_Å": 1.9, "smallest_ring_found_that_the_gas_passes_through": "Si₁₃C₁₃", "top_above_the_minima_on_its_two_sides,_at_the_relaxations'_settings_eV": [0.82, 0.11]}}, "cell 4": {"search": "The potential tried 71 windows and relaxed 18 hops among 40 sites, in 19,886 force calls. The path repeats after 11.3 Å. DFT was run at 1 of its 6 tops, and at 0 of rival paths.", "highest_top": {"energy_above_the_free_gas_eV": {"r²SCAN+rVV10": 0.95, "rev-vdW-DF2": 1.05, "PBE0-D3(BJ)": 0.96, "r²SCAN": 1.17}, "r²SCAN+rVV10": {"it_is": "a converged saddle", "zero-point_energy_above_the_free_gas's_eV": 0.11, "gas's_wavenumbers_per_cm": [250, 310, 380, 490, 640, 1580, 3590, 3790], "gas's_bonds_Å": [0.967, 0.976], "nearest_contacts_Å": "H···H 1.79, H···H 1.85, H···H 1.85, H···H 2.02, O···Si 2.17, H···H 2.28", "gas's_Bader_charge": -0.04, "from_its_centre_to_the_untouched_film's_nearest_atom_Å": 1.53, "film's_largest_move_Å": "H 0.80", "film's_strain_energy_eV": 0.71, "film's_bonds_changed": "none", "gas's_atoms_from_its_centre_Å": "O 0.00 -0.06 -0.02; H -0.73 0.51 0.28; H 0.79 0.49 0.02", "film's_atoms_within_4_Å_of_that_centre": "H 1.47 -0.62 -1.30; Si 0.09 -1.88 1.16; H 0.08 1.67 -1.45; H 1.53 -1.46 0.96; H -1.40 -0.95 -1.73; H 0.67 2.33 0.13; C -1.66 -1.22 1.61; H -1.50 1.52 1.55; C 0.23 2.57 -0.84; C 1.86 -1.51 -1.81; C -0.95 -1.53 -2.54; Si -1.83 0.41 2.51; H -0.76 2.98 -0.64; Si 0.35 -2.69 -1.83; H 2.25 0.42 2.35; H 2.05 1.28 -2.24; C -0.14 -3.31 -0.05; H -0.42 -0.83 -3.19; H -3.46 -0.11 -0.01; Si -3.22 -1.42 0.65; C 0.24 -2.47 2.97"}}, "barrier_to_diffusion_eV": {"r²SCAN+rVV10": 1.43, "rev-vdW-DF2": 1.52, "PBE0-D3(BJ)": 1.4, "r²SCAN": 1.46}, "the_step_across_that_top_in_r²SCAN+rVV10": {"gas's_move_Å": 4.5, "film's_largest_move_Å": 2.0, "smallest_ring_found_that_the_gas_passes_through": "Si₉C₉", "top_above_the_minima_on_its_two_sides,_at_the_relaxations'_settings_eV": [1.22, 0.93]}}, "cell 5": {"search": "The potential tried 73 windows and relaxed 87 hops among 58 sites, in 46,372 force calls. The path repeats after 11.1 Å. DFT was run at 2 of its 13 tops, and at 1 of rival paths.", "highest_top": {"energy_above_the_free_gas_eV": {"r²SCAN+rVV10": 0.41, "rev-vdW-DF2": 0.5, "PBE0-D3(BJ)": 0.4, "r²SCAN": 0.6}, "r²SCAN+rVV10": {"it_is": "a structure that was relaxed across the path, where the energy was still rising", "zero-point_energy_above_the_free_gas's_eV": 0.07, "gas's_wavenumbers_per_cm": ["soft", 210, 230, 300, 480, 1600, 3690, 3800], "gas's_bonds_Å": [0.969, 0.97], "nearest_contacts_Å": "H···H 1.77, H···H 1.84, H···H 2.03, H···H 2.12, H···H 2.23, H···H 2.56", "gas's_Bader_charge": -0.03, "from_its_centre_to_the_untouched_film's_nearest_atom_Å": 1.59, "film's_largest_move_Å": "H 0.71", "film's_strain_energy_eV": 0.36, "film's_bonds_changed": "none", "gas's_atoms_from_its_centre_Å": "O -0.01 0.03 -0.06; H 0.43 0.44 0.70; H -0.23 -0.87 0.26", "film's_atoms_within_4_Å_of_that_centre": "H 1.06 1.83 -0.21; H -1.87 0.13 1.13; H 1.26 -1.92 -0.04; H -0.76 -0.19 2.48; H 0.93 -0.23 -2.67; C -1.80 0.05 2.23; Si 2.22 -1.53 -1.08; H -0.86 -2.77 0.57; H -1.22 -2.21 -1.68; H 1.98 -1.55 1.86; H 2.85 0.06 1.68; C 1.48 -1.17 -2.74; H -0.73 2.76 -1.83; Si 2.21 2.71 -0.46; H -3.25 0.87 -1.30; H -1.32 2.72 2.04; Si -1.22 -3.37 -0.74; H 0.77 -1.95 -3.03; Si 3.75 0.16 -0.65; H 0.49 1.21 -3.64; H 0.93 -3.57 1.33; Si -2.17 1.80 2.82"}}, "barrier_to_diffusion_eV": {"r²SCAN+rVV10": 0.83, "rev-vdW-DF2": 0.85, "PBE0-D3(BJ)": 0.77, "r²SCAN": 0.82}}}, "notes_on_the_results": {"doubts": ["The search in cell 1 stopped at its limit, so a lower path is more likely to have been missed there.", "The relaxations from the two sides of cell 5's highest top ended in about the same place, so DFT hasn't shown what it joins.", "At cell 5's highest top, no saddle was accepted, and the energy was still rising along the proposed direction, so that value could be too low or too high.", "The search in cell 5 stopped at its limit, so a lower path is more likely to have been missed there."]}, "run_times": ["r²SCAN+rVV10 relaxation and vibrations of the free gas, in VASP (3 atoms): 507 s on 16 vCPUs (Intel Xeon).", "single points in r²SCAN+rVV10, then rev-vdW-DF2, then r²SCAN, then PBE0-D3(BJ), in VASP, 16 runs (3 to 147 atoms): 158 to 1,477 s each on 16 vCPUs (AMD EPYC, Intel Xeon).", "r²SCAN+rVV10 relaxation of the film alone, in VASP, 6 runs (144 atoms): 176 to 443 s each on 16 vCPUs (AMD EPYC, Intel Xeon).", "the search for sites and paths with the learned potential PET-MAD-S 1.6, 5 runs (147 atoms): 5,337 to 11,202 s each on 16 vCPUs (AMD EPYC, Intel Xeon).", "r²SCAN+rVV10 relaxation of the gas at a site, in VASP, 17 runs (147 atoms): 110 to 595 s each on 16 vCPUs (AMD EPYC, Intel Xeon).", "r²SCAN+rVV10 search for the saddle at a top, in VASP, 16 runs (147 atoms): 340 to 1,177 s each on 16 vCPUs (AMD EPYC, Intel Xeon).", "r²SCAN+rVV10 relaxations from both sides of the highest top, in VASP, 5 runs (147 atoms): 999 to 5,468 s each on 16 vCPUs (AMD EPYC, Intel Xeon).", "single points in r²SCAN+rVV10, in VASP, 10 runs (144 atoms): 180 to 311 s each on 16 vCPUs (AMD EPYC, Intel Xeon).", "r²SCAN+rVV10 vibrations of the gas in the held film, in VASP, 10 runs (147 atoms): 755 to 1,416 s each on 16 vCPUs (AMD EPYC, Intel Xeon)."]}